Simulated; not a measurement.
{"formula": "Ca2Zn4Ge3Si", "space_group": "P-4m2", "property": "orbital make-up of the electronic states", "method": {"name": "r²SCAN, with Löwdin's projections of the states", "program": "our DFT code", "known_error": "In our tests on 61 crystals, our DFT code and VASP agreed within 0.05 eV on a centre and 1 point on a share nine times in ten, but another choice of orbitals often changes a share by 10 to 60% of itself, and typically moves a centre by 0.1 eV, or by 0.3 for an early metal's d and 0.7 for a metal's p."}, "notes": ["Our DFT code projects the states on free atoms' orbitals, made orthogonal by Löwdin's method, and our own script averages over energy, so counts and shares are approximate.", "A shell's centre is the mean energy of the middle 80% of its filled states, over all its element's atoms, and its marks are the means around their 10% and 90% points. Its count includes its share of the bonds, so a formally empty shell has one too.", "In our tests against measurement (in arXiv:1505.05245 and arXiv:2007.11150), r²SCAN put the d states of Zn and Cd 1.6 to 3.2 eV too high.", "Energies are from the Fermi level, and states are counted down to −17 eV. A shell may have gaps between its marks, so its centre is a mean and needn't be a level. Weight in a distant band can pull a mark far out, and the centre too.", "Densities of states are of both spins, and are converged to about 5%, except beside narrow peaks and in dips. Those at the Fermi level are averaged over about 0.1 eV, so beside a steep edge they take in its tail.", "The rest of the states lies in shells that aren't named, such as most elements' outer s, or in no orbital, as between the atoms. Most metals' empty p shells aren't projected on, so their neighbours' counts and shares take in part of that weight.", "The empty d shell of Ca is projected on for the shares, and not for the counts.", "The d shell of Ca is wide enough to take in part of the neighbours' states, so its weight at the Fermi level can be too high."], "values": {"filled_shells": {"Zn 3d": {"electrons_per_atom": 10.0, "centre_eV": -8.04, "lower_mark_eV": -8.4, "upper_mark_eV": -7.6}, "Ge 4s": {"electrons_per_atom": 1.7, "centre_eV": -8.99, "lower_mark_eV": -11.1, "upper_mark_eV": -3.8}, "Ge 4p": {"electrons_per_atom": 4.0, "centre_eV": -3.23, "lower_mark_eV": -7.0, "upper_mark_eV": -1.0}, "Si 3p": {"electrons_per_atom": 3.4, "centre_eV": -3.57, "lower_mark_eV": -8.4, "upper_mark_eV": -1.0}}, "states_at_the_fermi_level_per_eV_per_atom": 0.19, "mean_states_per_eV_per_atom_in_ranges_from_the_fermi_level": {"−1.5 to 0 eV": 0.25, "−0.3 to 0 eV": 0.15, "0 to 0.3 eV": 0.17, "0 to 1.5 eV": 0.29}, "shares_at_the_fermi_level_percent": {"Ge 4p": 49, "Si 3p": 15, "Ca 3d": 14, "Ge 4s": 4, "Zn 3d": 3, "the rest": 16}, "states_at_the_fermi_level_per_eV_per_atom_of_its_element": {"Ca 3d": 0.13, "Zn 3d": 0.012, "Ge 4s": 0.025, "Ge 4p": 0.31, "Si 3p": 0.28}}, "structure": {"cell": {"a": 4.213, "c": 10.577}, "sites": [["Ca", "2g", 0, 0.5, 0.2503], ["Zn", "1a", 0, 0, 0], ["Zn", "1b", 0.5, 0.5, 0], ["Zn", "2g", 0, 0.5, 0.6335], ["Ge", "1c", 0.5, 0.5, 0.5], ["Ge", "2g", 0, 0.5, 0.8621], ["Si", "1d", 0, 0, 0.5]], "relaxed_in": "r²SCAN", "starting_structure": "a calculated one from the Alexandria database"}, "ground_state": {"method": "r²SCAN", "program": "our DFT code", "energy_above_hull_meV_per_atom": 40, "magnetic_order": "none"}, "notes_on_the_results": {"notes": ["Within 1.5 eV of the Fermi level the density of states, per eV and atom and averaged over about 0.1 eV, is highest (0.57) at +1.40 eV. Within 1.5 eV of the Fermi level it is lowest (0.11) at +0.35 eV."]}, "run_times": {"this_property": ["Our DFT code, r²SCAN single point with density of states, 2 runs (10 atoms, 324 k-points, 1,792-point k-mesh for the density of states): 28 to 31 s each on 16 vCPUs (AMD EPYC).", "Of these, the runs added for the analysis of the shells (methods run: r²SCAN) used 8.3 vCPU-minutes.", "Of these, the runs added for the analysis of the Fermi level (methods run: r²SCAN) used 7.5 vCPU-minutes.", "A calculation may also rest on runs that weren't added for it."]}}